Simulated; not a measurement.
{"material": "amorphous SiO₂/largely crystalline HfO₂ with an oxide layer of 75% La and 25% Tc", "family": "dipole layers between amorphous silica and largely crystalline hafnia", "design": {"dopant": "La", "codopant": "Tc", "share": 25}, "added_cations_1e14_per_cm2": {"La": 5.44, "Tc": 1.81}, "method": "Learned potentials made this structure. NEP89 quenched the two films, and PET-MAD relaxed them, and then, with every mass set to 25 u, melted the middle of the stack at 5000 K, held it at 3200 K for 4.5 ps, cooled it to 1400 K in 9 ps and then to 100 K, and relaxed it. r²SCAN at 500 eV (PAW, Γ point, dipole correction) then relaxed it for up to 12 steps, towards 0.12 eV/Å. Atoms tagged 0 stayed where the potentials put them, and those tagged 2 moved as one body. The undoped stacks' and crystalline oxides' values were calculated beforehand in the DFT code, with the same PAW files. A threshold shift is the vacuum step of a blank, which is the same stack with a layer of HfO₂, less this stack's. In trials with Tc alone, no chain of bonds joined the silica to the hafnia in 8 of 11 cells. The shift of such a cell is that of two separate faces with the oxide between them, and not of a bonded gate stack.", "check_against_measurements": "This method missed its check: for six elements, differences between mean shifts were 0.32 V off, where 0.25 was allowed and predicting no change gives 0.44. That supports a large change's direction, and not its size. The other quantities are unchecked. No measured shift was compared for Tc.", "limits": "There is no silicon channel, gate metal or fixed charge, and the layer was put at the interface by hand. The potentials have no explicit long-range electrostatics. PET-MAD's energies favour large dipoles more than r²SCAN's do, so it probably exaggerates differences between layers. The slab's free faces can set its gap. The melt's height is fixed by an assumed volume for each oxide, which the added thickness mostly repeats.", "note": "This is one small glass. Its step scatters from glass to glass by 0.6 to 1.2 V, depending on the layer, so only the mean of many is a prediction. A state's shares are as the DFT code divides it among the atoms, and another division would give other shares.", "zero_of_the_shifts": "The blank only adds HfO₂ to HfO₂, which should shift nothing, yet its vacuum step lies 0.26 ± 0.05 V from that of the stack with no layer, for an unknown cause. So the zero of these shifts is unsure by about that much, and those from the blank were mostly more negative than the measured ones.", "threshold_shift_of_all_cells_V": {"mean": -0.511, "standard_error": 0.071, "cells": 113, "mean_from_the_stack_with_no_layer": -0.247}, "r2SCAN": {"vacuum_step_hafnia_less_silica_eV": -0.622, "slab_gap_eV": 1.905, "highest_filled_state_shares": {"Si": 0.0, "O": 0.93, "Hf": 0.05, "La": 0.01, "Tc": 0.0}, "lowest_empty_state_shares": {"Si": 0.0, "O": 0.49, "Hf": 0.01, "La": 0.02, "Tc": 0.49}, "threshold_shift_V": -1.399, "largest_force_left_eV_per_angstrom": 0.1, "dopants": {"La": {"effective_coordination_number": 5.34, "oxygen_bond_angstrom": 2.427, "share_of_its_oxygens_on_Si": 0.35, "share_of_its_oxygens_on_Hf": 0.5}, "Tc": {"effective_coordination_number": 3.98, "oxygen_bond_angstrom": 1.714, "share_of_its_oxygens_on_Si": 0.0, "share_of_its_oxygens_on_Hf": 0.25}}, "Si_O_Si_bridges": 43, "oxygens_on_one_Si": 9, "O_O_bonds": 0}, "structure_from_the_learned_potentials": {"cell_angstrom": [10.5, 10.5, 30.0], "elements": "Si O O Si O O Si O O O O O O O O O O O Si Si O Si O O O O Si Si O O Si O O Si Si O Si O Si Si O O O O Si Si O O O O O O O Si Si O O O Si Si Si O O Si O O O Si O O O Si O Hf Hf O Hf O O O Hf O O Hf O O O O O O Hf Hf Hf O O O O Hf O Hf Hf O O Hf Hf O O Hf O Hf Hf O Hf O Hf O Hf O O O O O Hf O O Hf O O O Hf O O O O O O O O O O O Hf O Hf O La O O O O O Tc O La O La O O La O Tc O La O La O O O", "tags": "110110010111001001101111011001000100010100000111100100100011011010001010111222122112212221121211222211121221122221121111221122121121211221221112111111111111111111111111", "positions_angstrom": [[2.906, 9.399, 10.885], [3.585, 6.607, 9.72], [6.627, 9.704, 5.292], [9.538, 2.1, 11.919], [8.534, 6.188, 11.634], [6.718, 4.893, 7.485], [4.509, 2.993, 8.199], [5.909, 2.882, 9.039], [7.6, 8.615, 7.583], [0.394, 1.335, 12.431], [5.732, 6.446, 11.444], [6.872, 10.188, 9.858], [5.556, 5.339, 5.148], [1.045, 4.351, 5.809], [4.013, 9.749, 9.74], [8.348, 3.036, 8.149], [1.243, 9.675, 5.422], [7.329, 4.837, 9.997], [10.155, 6.03, 11.079], [0.204, 8.68, 6.199], [3.543, 8.15, 11.708], [6.943, 0.682, 11.107], [2.712, 0.211, 11.803], [0.353, 6.186, 12.489], [4.457, 6.346, 7.268], [4.787, 7.786, 16.704], [4.073, 6.636, 11.296], [7.862, 9.688, 6.368], [9.864, 2.401, 6.112], [0.229, 4.704, 10.286], [4.021, 10.445, 8.308], [7.293, 3.114, 5.7], [2.915, 6.08, 5.175], [0.576, 3.2, 9.76], [3.371, 5.82, 8.33], [4.822, 3.277, 6.619], [7.117, 3.914, 8.729], [8.332, 0.947, 11.812], [1.555, 5.878, 6.065], [7.168, 6.272, 10.732], [3.652, 4.265, 8.748], [3.831, 10.454, 5.188], [1.917, 5.953, 7.646], [3.85, 1.557, 8.398], [6.113, 4.17, 6.147], [1.937, 1.632, 11.96], [7.283, 7.558, 9.792], [2.722, 2.539, 13.019], [7.689, 9.528, 16.677], [1.891, 1.73, 6.041], [5.171, 9.845, 7.326], [1.829, 2.52, 10.565], [8.015, 0.734, 6.857], [0.844, 2.901, 6.545], [4.995, 8.645, 18.015], [9.223, 9.119, 5.69], [2.683, 10.059, 7.473], [0.941, 3.118, 8.159], [0.153, 8.633, 9.392], [7.765, 8.948, 9.187], [2.395, 0.167, 5.986], [10.365, 7.124, 9.889], [9.195, 3.35, 12.841], [8.362, 2.306, 6.678], [1.452, 9.148, 10.19], [4.749, 7.971, 5.269], [0.517, 7.113, 5.807], [4.431, 6.442, 5.654], [9.237, 9.395, 9.694], [0.293, 8.938, 7.806], [9.782, 2.368, 10.307], [5.069, 9.499, 5.727], [10.096, 7.834, 15.843], [8.872, 3.91, 19.349], [3.225, 2.662, 16.354], [3.692, 9.06, 23.032], [4.809, 7.311, 23.321], [6.174, 0.308, 24.794], [5.452, 7.407, 21.221], [3.69, 5.565, 23.033], [4.807, 0.31, 23.318], [7.482, 1.18, 14.988], [6.48, 4.449, 14.487], [7.473, 9.054, 24.422], [3.692, 2.062, 23.031], [8.557, 8.587, 20.33], [8.942, 5.557, 23.033], [6.218, 2.054, 22.835], [8.617, 0.304, 24.844], [2.164, 3.389, 20.533], [1.074, 5.43, 20.628], [2.224, 9.058, 24.426], [3.715, 4.082, 19.268], [3.368, 3.812, 24.845], [5.152, 10.298, 17.884], [8.914, 3.625, 17.375], [8.617, 3.803, 24.843], [4.806, 3.813, 23.319], [8.622, 7.306, 24.85], [7.469, 2.053, 24.42], [0.022, 9.192, 20.455], [10.074, 3.71, 21.102], [2.815, 5.773, 20.013], [2.221, 2.06, 24.421], [3.62, 0.136, 19.449], [0.925, 3.811, 24.795], [8.943, 9.054, 23.032], [6.693, 9.108, 20.682], [0.014, 5.178, 18.849], [10.061, 7.306, 23.324], [10.057, 3.805, 23.32], [0.972, 9.049, 22.842], [7.472, 5.555, 24.422], [1.682, 6.963, 17.433], [0.829, 1.953, 20.701], [3.373, 7.313, 24.852], [6.024, 1.927, 20.75], [0.224, 7.251, 21.052], [0.043, 2.083, 18.805], [9.956, 0.427, 21.265], [6.22, 9.052, 22.838], [6.18, 7.306, 24.795], [0.767, 0.649, 17.474], [7.138, 2.99, 19.479], [6.175, 3.809, 24.793], [2.221, 5.561, 24.425], [10.49, 9.487, 18.483], [0.968, 2.054, 22.837], [5.098, 3.927, 21.155], [0.391, 4.016, 17.079], [6.219, 5.556, 22.837], [4.88, 0.138, 21.183], [0.97, 5.554, 22.839], [2.665, 1.038, 17.817], [1.786, 0.172, 20.276], [3.367, 0.312, 24.844], [8.941, 2.053, 23.029], [7.64, 6.294, 16.349], [0.93, 7.305, 24.8], [0.926, 0.31, 24.794], [7.122, 0.44, 20.035], [6.096, 5.668, 20.587], [7.937, 5.643, 19.788], [10.057, 0.305, 23.32], [0.189, 5.002, 15.424], [5.096, 2.899, 13.538], [4.795, 3.423, 17.436], [1.779, 9.52, 16.271], [2.352, 4.027, 17.748], [8.32, 9.22, 13.94], [4.502, 2.02, 19.476], [1.322, 7.857, 16.051], [5.178, 5.48, 18.882], [5.38, 5.603, 16.355], [2.135, 7.177, 14.715], [6.306, 1.688, 17.331], [3.755, 8.694, 19.086], [3.536, 4.18, 15.087], [8.572, 5.285, 14.306], [6.383, 8.212, 18.836], [8.387, 10.244, 15.277], [5.692, 1.334, 11.719], [8.562, 7.382, 18.04], [3.504, 5.481, 12.217], [1.803, 4.757, 13.56], [9.982, 0.244, 15.762], [1.108, 2.31, 16.187], [4.734, 1.68, 15.478]]}, "structure_after_r2SCAN": {"cell_angstrom": [10.5, 10.5, 30.0], "elements": "Si O O Si O O Si O O O O O O O O O O O Si Si O Si O O O O Si Si O O Si O O Si Si O Si O Si Si O O O O Si Si O O O O O O O Si Si O O O Si Si Si O O Si O O O Si O O O Si O Hf Hf O Hf O O O Hf O O Hf O O O O O O Hf Hf Hf O O O O Hf O Hf Hf O O Hf Hf O O Hf O Hf Hf O Hf O Hf O Hf O O O O O Hf O O Hf O O O Hf O O O O O O O O O O O Hf O Hf O La O O O O O Tc O La O La O O La O Tc O La O La O O O", "tags": "110110010111001001101111011001000100010100000111100100100011011010001010111222122112212221121211222211121221122221121111221122121121211221221112111111111111111111111111", "positions_angstrom": [[2.926, 9.334, 10.874], [3.624, 6.624, 9.696], [6.627, 9.704, 5.292], [9.554, 2.014, 11.846], [8.587, 6.155, 11.59], [6.718, 4.893, 7.485], [4.509, 2.993, 8.199], [5.91, 2.879, 9.018], [7.6, 8.615, 7.583], [0.377, 1.201, 12.361], [5.791, 6.516, 11.43], [6.871, 10.074, 9.844], [5.556, 5.339, 5.148], [1.045, 4.351, 5.809], [4.015, 9.715, 9.722], [8.348, 3.036, 8.149], [1.243, 9.675, 5.422], [7.295, 4.779, 10.038], [10.198, 5.993, 11.041], [0.204, 8.68, 6.199], [3.568, 8.095, 11.712], [6.933, 0.621, 11.042], [2.716, 0.133, 11.792], [0.406, 6.189, 12.438], [4.457, 6.346, 7.268], [4.919, 7.672, 16.41], [4.133, 6.611, 11.264], [7.862, 9.688, 6.368], [9.864, 2.401, 6.112], [0.244, 4.636, 10.295], [4.021, 10.445, 8.308], [7.293, 3.114, 5.7], [2.915, 6.08, 5.175], [0.59, 3.14, 9.756], [3.371, 5.82, 8.33], [4.822, 3.277, 6.619], [7.117, 3.914, 8.729], [8.312, 0.904, 11.747], [1.555, 5.878, 6.065], [7.207, 6.244, 10.723], [3.652, 4.265, 8.748], [3.831, 10.454, 5.188], [1.917, 5.953, 7.646], [3.85, 1.557, 8.398], [6.113, 4.17, 6.147], [1.928, 1.537, 11.953], [7.358, 7.445, 9.697], [2.7, 2.434, 13.024], [7.912, 9.385, 16.44], [1.891, 1.73, 6.041], [5.171, 9.845, 7.326], [1.835, 2.453, 10.566], [8.015, 0.734, 6.857], [0.844, 2.901, 6.545], [5.178, 8.532, 17.708], [9.223, 9.119, 5.69], [2.683, 10.059, 7.473], [0.941, 3.118, 8.159], [0.174, 8.579, 9.383], [7.798, 8.877, 9.18], [2.395, 0.167, 5.986], [10.4, 7.048, 9.815], [9.261, 3.294, 12.732], [8.362, 2.306, 6.678], [1.479, 9.066, 10.174], [4.749, 7.971, 5.269], [0.517, 7.113, 5.807], [4.431, 6.442, 5.654], [9.259, 9.329, 9.714], [0.293, 8.938, 7.806], [9.798, 2.277, 10.236], [5.069, 9.499, 5.727], [10.305, 7.682, 15.636], [9.012, 3.784, 19.109], [3.396, 2.509, 16.084], [3.88, 8.886, 22.762], [4.998, 7.138, 23.051], [6.362, 0.135, 24.523], [5.648, 7.235, 20.934], [3.879, 5.391, 22.762], [4.995, 0.136, 23.048], [7.724, 1.023, 14.773], [6.595, 4.425, 14.249], [7.661, 8.88, 24.151], [3.88, 1.888, 22.76], [8.709, 8.481, 20.066], [9.13, 5.384, 22.762], [6.407, 1.88, 22.564], [8.805, 0.13, 24.573], [2.315, 3.241, 20.294], [1.239, 5.266, 20.368], [2.412, 8.885, 24.155], [3.864, 3.924, 19.022], [3.556, 3.638, 24.574], [5.314, 10.177, 17.564], [9.018, 3.414, 17.148], [8.805, 3.629, 24.572], [4.995, 3.639, 23.048], [8.81, 7.132, 24.579], [7.658, 1.88, 24.149], [0.187, 9.034, 20.193], [10.217, 3.53, 20.837], [2.967, 5.625, 19.751], [2.41, 1.887, 24.15], [3.794, -0.013, 19.165], [1.114, 3.637, 24.524], [9.132, 8.88, 22.762], [6.827, 8.968, 20.378], [0.17, 5.002, 18.586], [10.249, 7.132, 23.054], [10.245, 3.632, 23.049], [1.161, 8.875, 22.571], [7.66, 5.381, 24.151], [1.864, 6.87, 17.287], [0.981, 1.803, 20.428], [3.562, 7.139, 24.581], [6.161, 1.769, 20.49], [0.375, 7.086, 20.772], [0.242, 1.935, 18.511], [10.136, 0.272, 20.995], [6.408, 8.878, 22.567], [6.368, 7.132, 24.525], [0.98, 0.475, 17.22], [7.282, 2.89, 19.292], [6.364, 3.635, 24.523], [2.41, 5.387, 24.154], [10.664, 9.314, 18.221], [1.157, 1.88, 22.566], [5.244, 3.758, 20.902], [0.524, 3.764, 16.876], [6.408, 5.382, 22.566], [5.064, -0.043, 20.912], [1.158, 5.381, 22.569], [2.871, 0.879, 17.525], [1.95, 0.031, 19.957], [3.556, 0.138, 24.573], [9.129, 1.879, 22.759], [7.801, 6.173, 16.162], [1.118, 7.131, 24.53], [1.114, 0.137, 24.524], [7.219, 0.303, 19.652], [6.278, 5.488, 20.33], [8.115, 5.521, 19.531], [10.246, 0.131, 23.049], [0.326, 4.851, 15.283], [5.155, 2.974, 13.279], [4.948, 3.261, 17.202], [1.997, 9.374, 16.029], [2.492, 3.836, 17.513], [8.533, 9.061, 13.688], [4.642, 1.867, 19.232], [1.53, 7.709, 15.871], [5.339, 5.316, 18.643], [5.51, 5.485, 16.139], [2.358, 6.993, 14.56], [6.513, 1.577, 17.085], [3.971, 8.556, 18.816], [3.675, 4.117, 14.903], [8.709, 5.243, 14.196], [6.561, 8.086, 18.525], [8.614, 10.075, 15.035], [5.668, 1.306, 11.565], [8.786, 7.266, 17.818], [3.627, 5.354, 12.084], [1.876, 4.692, 13.445], [10.214, 0.062, 15.489], [1.278, 2.116, 15.922], [4.948, 1.646, 15.171]]}, "run_times": ["melt and quench of 2 cells with the learned potential PET-MAD, 64 runs (168 atoms): 2,134 to 11,784 s each on 4 vCPUs (AMD EPYC, Intel Xeon).", "r²SCAN relaxation, 128 runs (168 atoms): 155 to 1,141 s each on 16 vCPUs (AMD EPYC, Intel Xeon).", "HSE06 single point, 4 runs (168 atoms): 984 to 2,833 s each on 16 vCPUs (AMD EPYC, Intel Xeon)."]}